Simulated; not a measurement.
{"formula": "Ag2Hf(BO3)2", "space_group": "C2/m", "property": "phonon spectrum", "method": {"name": "harmonic phonons by finite displacements in r²SCAN", "program": "Our DFT code for the forces and phonopy 4.13 for the interpolation, with our own scripts for the force constants and sums", "known_error": "In our tests of r²SCAN, 11 of 136 crystals with a measured structure had an imaginary mode, and in 7 crystals whose lowest mode was at 20i to 73i cm⁻¹, VASP's lay within 9 cm⁻¹ of it."}, "notes": ["The force constants are from frozen waves at 6 distinct wavevectors, on a superlattice that is at least 10 Å across.", "The LO–TO splitting is from Born charges and ε∞ found by perturbation theory in our DFT code with r²SCAN.", "The optical frequencies at Γ are without the shift of the longitudinal modes.", "The zone's boundary is listed only where a wave doubles the cell.", "The dispersion's lines are in the reciprocal axes of the conventional cell, and run from Γ up to the wave that doubles the primitive cell. A point with * is interpolated, which is least sure for the lowest branches, and can make a real mode imaginary. At ζ = 0 the longitudinal modes have their shift for that direction.", "A negative frequency is an imaginary one.", "Wavevectors q are in the reciprocal axes of the conventional cell.", "The values leave out spin–orbit coupling.", "The remaining notes are on the crystal's structure and ground state.", "r²SCAN puts Cu's and Ag's filled d levels too high, so such a compound's gap is typically 0.8 to 1.5 eV too narrow, and can close."], "caution": "Some of these results are doubtful; see the notes after them.", "structure": {"cell": {"a": 9.038, "b": 5.243, "c": 6.574, "beta": 123.99}, "sites": [["Ag", "4i", 0.1891, 0, 0.6345], ["Hf", "2a", 0, 0, 0], ["B", "4i", 0.4357, 0, 0.2233], ["O", "4i", 0.2727, 0, 0.1878], ["O", "8j", 0.0218, 0.2746, 0.2434]], "relaxed_in": "r²SCAN", "starting_structure": "a calculated one from the Alexandria database"}, "values": {"has_imaginary_modes": true, "most_imaginary_frequency_cm-1": -146, "most_imaginary_at": "Γ", "highest_frequency_cm-1": 1428, "optical_frequencies_at_gamma_cm-1": [-146, -35, -16, 53, 66, 80, 82, 96, 99, 131, 208, 217, 257, 278, 304, 331, 370, 380, 576, 588, 610, 616, 677, 720, 998, 1039, 1192, 1202, 1273, 1285], "highest_longitudinal_frequency_at_gamma_cm-1": 1422, "frequencies_at_zone_boundary_cm-1": {"q = (0, 0, 1/2)": [-144, -33, 22, 38, 49, 58, 60, 60, 88, 99, 106, 125, 127, 198, 204, 269, 321, 339, 355, 358, 370, 568, 596, 604, 623, 703, 731, 1010, 1036, 1191, 1202, 1272, 1292], "q = (1, 0, 1/2)": [-89, -43, 24, 52, 69, 70, 74, 83, 104, 119, 156, 171, 174, 205, 231, 289, 305, 330, 332, 350, 373, 570, 583, 624, 662, 686, 713, 1003, 1005, 1186, 1201, 1285, 1427], "q = (1, 0, 0)": [-85, -51, 51, 52, 53, 63, 73, 98, 124, 140, 153, 178, 198, 217, 219, 277, 279, 317, 331, 352, 392, 574, 578, 621, 657, 687, 721, 990, 1012, 1191, 1197, 1306, 1386], "q = (1/2, 1/2, 1/2)": [-75, -47, 49, 52, 59, 73, 79, 91, 111, 139, 151, 196, 223, 229, 238, 264, 267, 286, 311, 340, 433, 593, 595, 619, 633, 686, 716, 987, 1010, 1223, 1236, 1285, 1351], "q = (1/2, 1/2, 0)": [-63, -62, 40, 52, 56, 63, 70, 89, 117, 128, 155, 168, 193, 220, 250, 264, 286, 305, 309, 348, 425, 582, 605, 608, 640, 684, 717, 1000, 1001, 1206, 1242, 1271, 1389]}, "dispersion_cm-1": {"(ζ, 0, 0)": {"ζ = 0": [-146, -35, -16, 0, 0, 0, 53, 66, 80, 82, 96, 105, 131, 213, 217, 261, 304, 331, 370, 380, 384, 576, 588, 612, 616, 682, 720, 998, 1039, 1192, 1202, 1285, 1404], "ζ = 1/2*": [-116, -45, 42, 43, 58, 63, 66, 87, 92, 115, 119, 121, 153, 219, 222, 263, 321, 322, 337, 367, 377, 574, 582, 620, 634, 685, 721, 1003, 1017, 1195, 1199, 1290, 1400], "ζ = 1": [-85, -51, 51, 52, 53, 63, 73, 98, 124, 140, 153, 178, 198, 217, 219, 277, 279, 317, 331, 352, 392, 574, 578, 621, 657, 687, 721, 990, 1012, 1191, 1197, 1306, 1386]}, "(0, ζ, 0)": {"ζ = 0": [-146, -34, -16, 0, 0, 0, 53, 66, 82, 91, 96, 99, 131, 208, 251, 257, 278, 331, 370, 380, 396, 577, 588, 610, 616, 677, 720, 997, 1039, 1202, 1273, 1285, 1351], "ζ = 1/2*": [-37, 48, 51, 58, 65, 75, 87, 90, 115, 139, 142, 158, 204, 207, 256, 265, 281, 290, 307, 354, 421, 577, 613, 623, 628, 683, 717, 989, 1008, 1205, 1264, 1287, 1357], "ζ = 1": [-85, -51, 51, 52, 53, 63, 73, 98, 124, 140, 153, 178, 198, 217, 219, 277, 279, 317, 331, 352, 392, 574, 578, 621, 657, 687, 721, 990, 1012, 1191, 1197, 1306, 1386]}, "(0, 0, ζ)": {"ζ = 0": [-146, -35, -16, 0, 0, 0, 53, 66, 80, 88, 96, 118, 131, 209, 217, 278, 304, 331, 347, 370, 380, 576, 588, 610, 616, 719, 720, 1005, 1039, 1192, 1202, 1279, 1285], "ζ = 1/4*": [-145, -33, -8, 23, 45, 47, 58, 61, 77, 92, 106, 114, 131, 204, 211, 273, 311, 336, 349, 365, 375, 572, 592, 606, 620, 708, 728, 1007, 1038, 1191, 1202, 1274, 1289], "ζ = 1/2": [-144, -33, 22, 38, 49, 58, 60, 60, 88, 99, 106, 125, 127, 198, 204, 269, 321, 339, 355, 358, 370, 568, 596, 604, 623, 703, 731, 1010, 1036, 1191, 1202, 1272, 1292]}}, "density_of_states": {"bin_width_cm-1": 100, "percent_of_modes": [22, 13, 13, 10, 2, 5, 10, 3, 0, 2, 4, 1, 8, 3, 0], "percent_imaginary": 4.0}, "mean_frequency_cm-1": null, "zero_point_energy_meV_per_atom": null, "vibrational_entropy_J_per_K_mol_atoms": null, "isochoric_heat_capacity_J_per_K_mol_atoms": null}, "ground_state": {"method": "r²SCAN", "program": "our DFT code", "energy_above_hull_meV_per_atom": 41, "magnetic_order": "none"}, "notes_on_the_results": {"notes": ["There are imaginary modes at 6 of the 6 wavevectors that were calculated. The lowest calculated mode is 146i cm⁻¹ at Γ. It has 100% of its kinetic energy on O. O moves furthest. So the crystal would distort at 0 K, unless zero-point motion prevents it. Heat can make such a structure stable, which harmonic phonons can't show.", "The sums over the modes don't count as values, since they need every mode to be real. With every imaginary mode, which is 4.0% of all, taken as a real one of the same size, the sums over the zone give a mean frequency of 440 cm⁻¹, a zero-point energy of 81.8 meV per atom, and at 298 K an entropy of 24.8 and a heat capacity of 17.4 J/(K·mol of atoms). The lowest gap in the spectrum runs from 433 to 568 cm⁻¹."]}, "run_times": {"this_property": ["Our DFT code, r²SCAN single point, 23 runs (11 atoms, 192 k-points): 9 to 23 s each on 4 vCPUs (AMD EPYC), summing to 6.3 min.", "Our DFT code, r²SCAN single point, 69 runs (22 atoms, 96 k-points): 10 to 23 s each on 16 vCPUs (AMD EPYC), summing to 20 min.", "Our DFT code, r²SCAN DFPT permittivity and Born charges with their ground state (11 atoms, 100 k-points, further k-points of its own for the field's response): 27 s on 16 vCPUs (AMD EPYC).", "phonopy, phonon spectrum and thermal properties from given force constants (11 atoms): 26 s on 4 vCPUs (Intel Xeon).", "phonopy, phonon density of states from given force constants (11 atoms): 14 s on 4 vCPUs (Intel Xeon).", "phonopy, phonon dispersion from given force constants (11 atoms): 2 s on 4 vCPUs (Intel Xeon).", "Together these used 6.0 vCPU-hours."]}}